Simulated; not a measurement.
{"subject": "Diffusion of one Sb adatom on Ni(100)", "series": ["Adatoms on Ni(100), in which the adatom changes", "Sb adatoms on metals' fcc (100) faces, in which the substrate's metal changes"], "substrate": "The cell has Ni₈₀ and one adatom, in 10.05 × 10.05 Å at 90°, and is 23.0 Å high. It was cut from the fcc crystal (a = 3.554 Å in RPBE), with close-packed rows along x, and its lowest 32 atoms are held. In RPBE the slab's moments of over 0.3 μB are all parallel. The clean slab was relaxed in each semilocal method, also from one random shake, which found nothing lower by over 0.02 eV. No other reconstruction was tried, whatever the real face does.", "method": {"RPBE": "Plane-wave PAW in the DFT code, with a cutoff of 420 eV (the middle of a smooth one), 3 × 3 k-points centred on Γ, Gaussian smearing of 0.15 eV extrapolated to zero, and a dipole correction. Spin is collinear, with a free moment. Each site and saddle is converged to 0.03 eV/Å on DFT's own forces, and each saddle's DFT curvature along its path is negative or nearly zero, unless a doubt says otherwise. Forces had an SCF tolerance of 1e-6 eV an atom, which is looser than the default. Each energy had the default, and the program's search for lower electronic states. In a magnetic slab that search keeps the order of the slab's moments.", "r²SCAN+rVV10": "Converged in the same way at its own lattice constant (-2.5%), with a cutoff of 510 eV. Its points began at RPBE's, and it had no search of its own for other sites or paths.", "search": "The learned potential PET-OMat-S v1.0.0, corrected to this case's 18 RPBE points, proposed the structures. From 5 unlike places it found 1 site and traced 1 path between sites, and 2 exchanges with one surface atom, of which DFT followed the lowest if it came within about 0.6 eV of the hops. Every energy here is DFT's, but which sites a saddle joins, and the stability of each point in other directions, rest on that corrected potential.", "left_out": "The energies have no zero-point or thermal part, and no spin–orbit coupling. The cell is neutral, and the surface has no defects but those named."}, "known_errors": ["Against 87 measured barriers on flat faces, mostly of metals, r²SCAN+rVV10's median error is 26% (0.08 eV), more often too high than too low, which misses our mark of 20%. Between cases that share an adatom or a substrate and differ by over 0.1 eV, it has the right order in 169 of 186 pairs, with a mean error of 47% of the mean difference. The measurements have errors too, and those of different laboratories sometimes differ severalfold. On the 67 that all three have, the median errors are 25% in r²SCAN+rVV10, 26% in PBEsol and 19% in RPBE.", "Against 26 measured adsorption energies of metal atoms, nearly all on metals, r²SCAN+rVV10's median error is 26% (0.53 eV; always guessing the measured median gives 15%), and it binds too strongly in 21. That misses our mark of 10%.", "A harder search from other starts, begun on another potential, was made for 24 random cases of this sort. It changed none of 31 barriers by over 0.03 eV, and 2 more had a value in only one of the searches. Rearranged structures are only met by chance, and it met one over 0.1 eV below the usual search's lowest in 1 of those cases. In one its lowest site was 1.6 eV (20%) higher.", "In 15 random cases on flat metals, two more layers with a finer k-mesh and more vacuum changed barriers by a mean of 0.01 eV (2% of their mean size) and at most 0.03 eV, and adsorption energies by a mean of 0.04 eV (1% or less of their mean size) and at most 0.14 eV. In 1 case the larger cell gave no barrier. In one more the two cells' lowest sites were unlike structures, 2.8 eV apart.", "In 11 random cases on flat metals, a wider cell changed barriers by a mean of 0.01 eV (3% of their mean size) and at most 0.07 eV, and adsorption energies by a mean of 0.04 eV (1% of their mean size) and at most 0.11 eV. In one more the two cells' lowest sites were unlike structures, 1.1 eV apart."], "meanings": "An adsorption energy is from the clean slab and the free atom, and is negative where the atom binds. A barrier for hopping is the highest saddle on the lowest route that was found from the adatom's lowest site to a copy of it, less that site's energy. A structure counts as rearranged, and not as a site, if an atom of the slab has left its place, or if the adatom lies over 2 Å below where it would touch the slab from above (by covalent radii). In an exchange the adatom takes a surface atom's place, and that atom becomes the adatom. Its barrier also counts from the lowest site.", "energies_eV": {"barrier for hopping, in the easiest direction": {"RPBE": 0.729, "r²SCAN+rVV10": 0.803}, "barrier for exchange with a surface atom": {"RPBE": 1.179, "r²SCAN+rVV10": 1.369}, "adsorption energy": {"RPBE": -3.975, "r²SCAN+rVV10": -4.775}, "energy after an exchange, from the adatom's lowest site": {"RPBE": 0.952}}, "rates_per_second": {"about": "At 25, 100, 250 and 400 °C, for crossing one copy of that saddle from the site that its barrier counts from, by transition-state theory with no tunnelling or recrossing. Every method takes RPBE's prefactors, which treat the adatom alone, on a held slab, as a quantum harmonic oscillator. The prefactors haven't been checked against measurements, and an error of 0.1 eV in a barrier changes a rate 49-fold at 25 °C and 5.6-fold at 400 °C.", "hopping, in the easiest direction": {"prefactor": "2.4e12, 2.4e12, 2.4e12, 2.4e12 (from vibrations of 2.7, 2.7 and 4.5 THz at the site, and 2.8 and 4.9 THz across the saddle)", "RPBE": "1.2e0, 3.5e2, 2.3e5, 8.5e6", "r²SCAN+rVV10": "6.5e-2, 3.5e1, 4.5e4, 2.4e6"}, "exchange with a surface atom": {"prefactor": "2.4e12, 2.4e12, 2.4e12, 2.4e12 (assumed to be that for hopping in the easiest direction, so these rates may be tenfold off or more)", "RPBE": "2.9e-8, 2.9e-4, 1.1e1, 3.6e3", "r²SCAN+rVV10": "1.8e-11, 7.9e-7, 1.6e-1, 1.4e2"}}, "routes_in_RPBE": {"barrier for hopping, in the easiest direction": "Routes of this height span the whole plane. On the corrected potential one of them has 1 move, of 2.5 Å, and advances by (0.0, 2.5) Å.", "barrier for exchange with a surface atom": "On the corrected potential the Ni atom that is pushed out ends 3.8 Å from where the adatom was."}, "sites_and_saddles_in_RPBE": {"lowest site": {"place": "a fourfold hollow", "nearest_neighbours_A": "4 Ni at 2.55", "height_over_the_clean_slab's_outermost_atom_A": 1.83, "most_displaced_atom_of_the_slab": "Ni, by 0.06 Å", "adatom's_Bader_charge_e": 0.16, "adatom's_Hirshfeld_moment_muB_along_the_top_layer's": -0.04, "change_in_the_work_function_eV": -0.07, "atoms_around_the_adatom_A": "Sb 0.00 0.00 0.00; Ni 1.28 1.28 -1.79; Ni 1.28 -1.28 -1.79; Ni -1.28 -1.28 -1.79; Ni -1.28 1.28 -1.79; Ni 0.00 0.00 -3.54"}, "saddle of the hop": {"energy_over_the_lowest_site_eV": 0.729, "place": "a bridge", "nearest_neighbours_A": "2 Ni at 2.42", "height_over_the_clean_slab's_outermost_atom_A": 1.99, "most_displaced_atom_of_the_slab": "Ni, by 0.07 Å", "adatom's_Bader_charge_e": 0.19, "adatom's_Hirshfeld_moment_muB_along_the_top_layer's": -0.01, "change_in_the_work_function_eV": -0.12, "adatom's_rough_share_of_the_motion_along_the_path": 0.93, "atoms_around_the_adatom_A": "Sb 0.00 0.00 0.00; Ni 1.32 0.00 -2.02; Ni -1.32 0.00 -2.02; Ni 1.26 2.49 -1.95; Ni 1.26 -2.49 -1.95; Ni -1.26 2.49 -1.95; Ni -1.26 -2.49 -1.95; Ni 0.00 1.27 -3.72; Ni 0.00 -1.27 -3.72"}, "saddle of the exchange": {"energy_over_the_lowest_site_eV": 1.179, "nearest_neighbours_A": "2 Ni at 2.47, 1 Ni at 2.49, 1 Ni at 2.71", "height_over_the_clean_slab's_outermost_atom_A": 1.44, "most_displaced_atom_of_the_slab": "Ni, by 1.81 Å, with its neighbours 2 Ni at 2.29, 1 Sb at 2.49, 1 Ni at 2.52 Å", "adatom's_Bader_charge_e": 0.16, "adatom's_Hirshfeld_moment_muB_along_the_top_layer's": -0.01, "change_in_the_work_function_eV": -0.1, "adatom's_rough_share_of_the_motion_along_the_path": 0.35, "atoms_around_the_adatom_A": "Sb 0.00 0.00 0.00; Ni 1.79 -0.92 -1.43; Ni -0.92 1.79 -1.43; Ni -1.75 -1.75 -0.19; Ni 1.64 1.64 -1.39; Ni 0.39 0.39 -3.10; Ni -0.77 -3.40 -1.44; Ni -3.40 -0.77 -1.44; Ni 0.44 -2.09 -3.14; Ni -2.09 0.44 -3.14; Ni 1.71 -3.38 -1.46; Ni -3.38 1.71 -1.46"}, "end of the exchange": {"energy_over_the_lowest_site_eV": 0.952, "nearest_neighbours_A": "1 Ni at 2.50, 2 Ni at 2.55, 2 Ni at 2.73, 1 Ni at 2.79, 2 Ni at 2.86", "height_over_the_clean_slab's_outermost_atom_A": 0.56, "most_displaced_atom_of_the_slab": "Ni, by 2.65 Å, with its neighbours 1 Ni at 2.32, 2 Ni at 2.42, 1 Sb at 2.50 Å", "place": "in the place of the atom that it pushed out", "adatom's_Bader_charge_e": 0.22, "adatom's_Hirshfeld_moment_muB_along_the_top_layer's": -0.02, "change_in_the_work_function_eV": -0.29, "atoms_around_the_adatom_A": "Sb 0.00 0.00 0.00; Ni -1.58 -1.58 1.11; Ni 2.49 -0.13 -0.55; Ni -0.13 2.49 -0.55; Ni -0.16 -2.67 -0.51; Ni -2.67 -0.16 -0.51; Ni 1.14 1.14 -2.28; Ni 1.11 -1.37 -2.25; Ni -1.37 1.11 -2.25; Ni -1.39 -1.39 -2.28; Ni 2.40 2.40 -0.57; Ni 2.38 -2.65 -0.57; Ni -2.65 2.38 -0.57; Ni -2.70 -2.70 -0.59; Ni -0.13 -0.13 -4.06"}}, "clean_surface": {"work_function_eV": {"RPBE": 4.72, "r²SCAN+rVV10": 5.06}, "top_layer's_d_band_centre_from_the_Fermi_level_eV": {"RPBE": {"Ni": -1.35}}, "largest_Hirshfeld_moment_of_an_atom_muB": {"RPBE": 0.75, "r²SCAN+rVV10": 0.79}}, "free_atom": {"moment_muB": {"RPBE": 3.0, "r²SCAN+rVV10": 3.0}}, "run_times": ["r²SCAN+rVV10 relaxation of a bulk metal in the DFT code (1 atoms): 9 s on 8 vCPUs (AMD EPYC).", "r²SCAN+rVV10 relaxation of a clean slab (80 atoms): 512 s on 16 vCPUs (AMD EPYC).", "RPBE relaxation of a bulk metal in the DFT code (1 atoms): 8 s on 8 vCPUs (AMD EPYC).", "RPBE relaxation of a clean slab, 2 runs (80 atoms): 27 to 224 s each on 16 vCPUs (AMD EPYC).", "search for sites and paths on the learned potential PET-OMat-S v1.0.0 (81 atoms): 53 s on 8 vCPUs (Intel Xeon).", "RPBE single points that steer the search in the DFT code, 5 runs (81 atoms): 10 to 15 s each on one H100.", "search for sites and paths on the learned potential PET-OMat-S v1.0.0, corrected to the DFT points so far, 3 runs (81 atoms): 107 to 148 s each on 8 vCPUs (AMD EPYC, Intel Xeon).", "RPBE points that settle a minimum, and its search for lower states, in the DFT code, 2 runs (81 atoms): 29 to 34 s each on one H100.", "RPBE points that settle a saddle, and its search for lower states, in the DFT code, 2 runs (81 atoms): 35 to 60 s each on one H100.", "RPBE single point of a clean slab, with the search for lower states, in the DFT code (80 atoms): 217 s on 16 vCPUs (AMD EPYC).", "RPBE states of a free atom in the DFT code (1 atoms): 14 s on 8 vCPUs (AMD EPYC).", "RPBE single points for the adatom's vibrations in the DFT code, 2 runs (81 atoms): 32 to 41 s each on one H100.", "r²SCAN+rVV10 single point of a clean slab, with the search for lower states, in the DFT code (80 atoms): 424 s on 16 vCPUs (AMD EPYC).", "r²SCAN+rVV10 states of a free atom in the DFT code (1 atoms): 122 s on 8 vCPUs (AMD EPYC).", "r²SCAN+rVV10 points that settle a minimum, and its search for lower states, in the DFT code (81 atoms): 48 s on one H100.", "r²SCAN+rVV10 points that settle a saddle, and its search for lower states, in the DFT code, 2 runs (81 atoms): 47 to 50 s each on one H100."]}